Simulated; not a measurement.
{"formula": "RbGaSbH", "space_group": "P3m1", "property": "phonon spectrum", "method": {"name": "harmonic phonons by finite displacements in r²SCAN+rVV10", "program": "The DFT code for the forces and phonopy 4.13 for the interpolation, with our own scripts for the force constants and sums", "known_error": "In our tests of r²SCAN on insulators without moments, the highest optical frequency at Γ, without any longitudinal shift, was typically 1.3% from the measured one (91 crystals) and the entropy at 298 K 1.2% (62), with nine in ten within about 6 and 4%, but one soft polar mode was 30% too low."}, "notes": ["The force constants are from frozen waves at 8 distinct wavevectors, on a superlattice that is at least 12 Å across.", "The LO–TO splitting is from Born charges and ε∞ found by perturbation theory with r²SCAN.", "The optical frequencies at Γ are without the shift of the longitudinal modes.", "The sums over the modes are given whether or not the crystal survives to each temperature, and leave out anharmonicity and thermal expansion.", "An instability between the calculated wavevectors could be missed, as could a weak one to a uniform strain.", "The Debye temperature is that of a Debye spectrum with the same mean frequency, and can lie far from the usual one, which rests on the sound waves.", "The dispersion's lines are in the reciprocal axes of the conventional cell, and run from Γ up to the wave that doubles the primitive cell. A point with * is interpolated, which is least sure for the lowest branches, and can make a real mode imaginary. At ζ = 0 the longitudinal modes have their shift for that direction.", "The values leave out spin–orbit coupling.", "The remaining notes are on the crystal's structure and ground state.", "Without spin–orbit coupling, a narrow gap in r²SCAN+rVV10 of a compound of Sb, Te, Hg or Tl can be too wide as well as too narrow.", "With spin–orbit coupling a gap in r²SCAN+rVV10 is usually too narrow, so it needn't be nearer the real one than the gap without."], "values": {"has_imaginary_modes": false, "highest_frequency_cm-1": 1679, "optical_frequencies_at_gamma_cm-1": [78, 78, 90, 176, 204, 204, 731, 731, 1622], "highest_longitudinal_frequency_at_gamma_cm-1": 1677, "frequencies_at_zone_boundary_cm-1": {"L": [37, 44, 79, 88, 92, 107, 181, 192, 193, 734, 759, 1604], "A": [40, 40, 58, 67, 67, 88, 177, 204, 204, 737, 737, 1679], "M": [56, 59, 72, 75, 80, 117, 181, 192, 194, 735, 771, 1610]}, "dispersion_cm-1": {"(ζ, 0, 0)": {"ζ = 0": [0, 0, 0, 78, 79, 90, 176, 204, 215, 731, 766, 1622], "ζ = 1/8*": [21, 24, 45, 78, 80, 89, 172, 201, 214, 732, 771, 1620], "ζ = 1/4": [41, 43, 71, 79, 84, 91, 168, 195, 209, 733, 777, 1616], "ζ = 3/8*": [54, 58, 64, 78, 86, 110, 173, 192, 201, 734, 774, 1612], "ζ = 1/2": [56, 59, 72, 75, 80, 117, 181, 192, 194, 735, 771, 1610]}, "(ζ, ζ, 0)": {"ζ = 0": [0, 0, 0, 78, 79, 90, 176, 204, 215, 731, 766, 1622], "ζ = 1/6*": [32, 65, 68, 81, 87, 94, 167, 196, 204, 735, 775, 1615], "ζ = 1/4": [39, 56, 68, 93, 98, 108, 170, 188, 194, 734, 768, 1608], "ζ = 1/3*": [39, 50, 64, 103, 106, 109, 172, 179, 192, 731, 765, 1605], "ζ = 1/2": [56, 59, 72, 75, 80, 117, 181, 192, 194, 735, 771, 1610]}, "(0, 0, ζ)": {"ζ = 0": [0, 0, 0, 78, 78, 109, 176, 204, 204, 731, 731, 1677], "ζ = 1/8*": [14, 14, 18, 77, 77, 107, 176, 204, 204, 732, 732, 1678], "ζ = 1/4*": [26, 26, 36, 73, 73, 101, 176, 204, 204, 734, 734, 1678], "ζ = 3/8*": [36, 36, 50, 69, 69, 93, 177, 204, 204, 736, 736, 1679], "ζ = 1/2": [40, 40, 58, 67, 67, 88, 177, 204, 204, 737, 737, 1679]}}, "density_of_states": {"bin_width_cm-1": 100, "percent_of_modes": [44, 27, 5, 0, 0, 0, 0, 17, 0, 0, 0, 0, 0, 0, 0, 0, 8]}, "mean_frequency_cm-1": 343, "mean_frequency_by_element_cm-1": {"Rb": 74, "Ga": 154, "Sb": 112, "H": 1030}, "debye_temperature_of_the_mean_frequency_K": 657, "widest_gap_cm-1": 821, "branch_groups": [{"branches": 6, "range_cm-1": [0, 117], "kinetic_energy_percent": {"Rb": 49, "Sb": 34, "Ga": 17}}, {"branches": 3, "range_cm-1": [166, 215], "kinetic_energy_percent": {"Ga": 66, "Sb": 33}}, {"branches": 2, "range_cm-1": [731, 777], "kinetic_energy_percent": {"H": 99}}, {"branches": 1, "range_cm-1": [1598, 1679], "kinetic_energy_percent": {"H": 99}}], "zero_point_energy_meV_per_atom": 63.7, "vibrational_free_energy_meV_per_atom": {"50 K": 63, "100 K": 57, "200 K": 35, "298 K": 4, "600 K": -128, "1000 K": -357}, "vibrational_entropy_J_per_K_mol_atoms": {"50 K": 6.4, "100 K": 15.0, "200 K": 26.5, "298 K": 34.1, "600 K": 48.8, "1000 K": 60.7}, "isochoric_heat_capacity_J_per_K_mol_atoms": {"50 K": 9.6, "100 K": 14.8, "200 K": 18.1, "298 K": 19.8, "600 K": 22.4, "1000 K": 23.8}, "isochoric_specific_heat_at_298_K_J_per_g_K": 0.284, "mean_on_site_force_constant_N_per_m": {"Rb": 34, "Ga": 147, "Sb": 117, "H": 73}, "rms_displacement_along_one_axis_at_298_K_Å": {"Rb": 0.153, "Ga": 0.119, "Sb": 0.116, "H": 0.185}, "rms_displacement_along_one_axis_at_0_K_Å": {"Rb": 0.055, "Ga": 0.047, "Sb": 0.042, "H": 0.141}, "rms_displacement_by_axis_at_298_K_Å": {"Rb": {"c": 0.16, "perpendicular to c": 0.15}, "Ga": {"c": 0.132, "perpendicular to c": 0.112}, "Sb": {"c": 0.136, "perpendicular to c": 0.105}, "H": {"c": 0.162, "perpendicular to c": 0.195}}}, "structure": {"cell": {"a": 4.378, "c": 6.194}, "sites": [["Rb", "1a", 0, 0, 0], ["Ga", "1b", "1/3", "2/3", 0.4144], ["Sb", "1c", "2/3", "1/3", 0.5585], ["H", "1b", "1/3", "2/3", 0.1522]], "relaxed_in": "r²SCAN+rVV10", "starting_structure": "a calculated one from the Alexandria database"}, "ground_state": {"method": "r²SCAN+rVV10", "program": "dft", "energy_above_hull_meV_per_atom": 0, "magnetic_order": "none"}, "notes_on_the_results": {"notes": ["The zone's boundary is listed only where a wave doubles the cell. The softest mode there has 48% of its kinetic energy on Rb, 32% on Sb and 20% on Ga, and moves the atoms mostly perpendicular to c. Rb moves furthest."]}, "run_times": {"this_property": ["r²SCAN+rVV10 single point, 9 runs (4 atoms, 288 k-points): 7 to 15 s each on 4 vCPUs (Intel Xeon), summing to 2.1 min.", "r²SCAN+rVV10 single point, 48 runs: from 5 s (8 atoms, 144 k-points) to 27 s (16 atoms, 72 k-points) on 16 vCPUs, summing to 13 min.", "r²SCAN DFPT permittivity and Born charges with their ground state (4 atoms, 240 k-points, 756-point k-mesh for the density and further k-points of its own for the field's response): 62 s on 4 vCPUs (Intel Xeon).", "phonopy, phonon spectrum and thermal properties from given force constants (4 atoms): 3 s on 4 vCPUs (AMD EPYC).", "phonopy, phonon density of states from given force constants (4 atoms): 2 s on 4 vCPUs (AMD EPYC).", "phonopy, phonon dispersion from given force constants (4 atoms): 2 s on 4 vCPUs (AMD EPYC).", "Together these used 3.6 vCPU-hours."]}}